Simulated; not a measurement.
{"formula": "FeB", "space_group": "Cmcm", "property": "lattice thermal conductivity", "of": {"temperature_K": 300}, "method": {"name": "the phonons' Boltzmann equation with three-phonon, four-phonon and isotope scattering but none by electrons or spins, and wave-like tunnelling between branches, on forces from r²SCAN", "program": "The DFT code, phono3py 4.13 and FourPhonon 1.3, with our own scripts for the force constants", "known_error": "In our test on six metals, against the lattice's part in published calculations that have the electrons' scattering, three came within 15% and three were about 2 to 4 times too high, and four carbides and nitrides that we checked for their high values were 4 to 9 times too high."}, "notes": ["The conductivity is a mean over directions, for the perfect lattice as it is at 0 K, whether or not that survives to this temperature.", "The force constants were fitted to the forces in 126 randomly displaced supercells, without the long-range forces of Born charges, which need a gap.", "The forces are those of its ferromagnetic order at 0 K. Heat that the spins carry is left out, and so is their scattering of phonons.", "In r²SCAN the crystal has no gap, or one of under 0.1 eV. Heat that electrons carry, which is most of a good metal's, is left out, and so is their scattering of phonons. In our test, InAs, InSb and black phosphorus, whose calculated gaps are under 0.1 eV, came within 13% of their measured conductivities. Cu, TiC and θ-TaN came within 15% of the lattice's part in published calculations that have that scattering, but W was 4 times as high. Al was about 2 to 3.5 times as high as published even without it.", "The strongest bonds set the cubic forces' share, which says little of a loosely held atom.", "The carriers' medians are weighted by the heat that each mode carries, and that of the free path needn't be the product of the other two. These medians follow whichever modes still carry the heat, so more scattering can raise them.", "Branches are counted from the lowest at each wavevector.", "The phonons' mesh has 4,046 wavevectors, and a listed mode's share of the heat is that of all its equivalent wavevectors together. The modes nearest Γ also stand for the longer waves that the mesh misses, so their shares, and those of the lowest frequencies, depend on the mesh.", "The grains' walls are taken to scatter every phonon.", "The heat capacity and the diffusivity too are the vibrations' alone.", "The supercells' electrons are smeared by 0.2 eV, which weakens any anomaly that comes from the Fermi surface.", "Wavevectors q are in the reciprocal axes of the conventional cell.", "The remaining notes are on the crystal's structure and ground state.", "r²SCAN can give a metal moments that are too large, or that the real one lacks, and can choose the wrong order."], "caution": "Some of these results are doubtful; see the notes after them.", "structure": {"cell": {"a": 2.905, "b": 7.593, "c": 2.922}, "sites": [["Fe", "4c", 0, 0.1457, 0.25], ["B", "4c", 0, 0.4336, 0.25]], "relaxed_in": "r²SCAN", "starting_structure": "a calculated one from the Materials Project"}, "values": {"conductivity_W_per_m_K": 64, "conductivity_by_axis_W_per_m_K": {"a": 61, "b": 66, "c": 66}, "isotopically_pure_conductivity_W_per_m_K": 68, "conductivity_in_100_nm_grains_W_per_m_K": 30, "lattice_thermal_diffusivity_mm2_per_s": 17, "isochoric_heat_capacity_MJ_per_m3_K": 3.68, "heat_carriers": {"median_free_path_nm": 130, "median_speed_km_per_s": 4.3, "median_lifetime_ps": 28, "percent_of_heat_capacity_that_carries_half_the_heat": 2.4}, "frequency_below_which_heat_is_carried_cm-1": {"50%": 151, "90%": 212}, "percent_of_heat_by_frequency_cm-1": {"0 to 75": 10, "75 to 100": 6, "100 to 125": 15, "125 to 150": 18, "150 to 175": 20, "175 to 200": 17, "200 to 225": 7, "225 to 250": 3, "over 250": 4}, "percent_of_heat_by_branch": {"1": 32, "2": 28, "3": 34, "4": 2, "5": 2, "6": 1, "7 to 12": 1}, "modes_that_carry_the_most_heat": [{"branch": 3, "at": "q = (0, 0, 1/17)", "equivalent_wavevectors": 2, "frequency_cm-1": 57, "speed_km_per_s": 8.3, "lifetime_ps": 110, "percent_of_heat": 1.4}, {"branch": 3, "at": "q = (0, 1/7, 0)", "equivalent_wavevectors": 2, "frequency_cm-1": 52, "speed_km_per_s": 8.2, "lifetime_ps": 120, "percent_of_heat": 1.4}, {"branch": 3, "at": "q = (1/17, 1/7, 2/17)", "equivalent_wavevectors": 8, "frequency_cm-1": 134, "speed_km_per_s": 7.2, "lifetime_ps": 49, "percent_of_heat": 1.2}, {"branch": 3, "at": "q = (1/17, 0, 0)", "equivalent_wavevectors": 2, "frequency_cm-1": 50, "speed_km_per_s": 7.4, "lifetime_ps": 110, "percent_of_heat": 1.2}, {"branch": 3, "at": "q = (1/17, 2/7, 1/17)", "equivalent_wavevectors": 8, "frequency_cm-1": 131, "speed_km_per_s": 7.7, "lifetime_ps": 42, "percent_of_heat": 1.2}, {"branch": 3, "at": "q = (2/17, 1/7, 1/17)", "equivalent_wavevectors": 8, "frequency_cm-1": 131, "speed_km_per_s": 7.3, "lifetime_ps": 44, "percent_of_heat": 1.1}, {"branch": 3, "at": "q = (1/17, 1/7, 1/17)", "equivalent_wavevectors": 8, "frequency_cm-1": 97, "speed_km_per_s": 8.1, "lifetime_ps": 28, "percent_of_heat": 1.1}, {"branch": 3, "at": "q = (0, 1/7, 2/17)", "equivalent_wavevectors": 4, "frequency_cm-1": 122, "speed_km_per_s": 7.5, "lifetime_ps": 66, "percent_of_heat": 0.9}], "heat_capacity_weighted_anharmonic_linewidth_percent_of_frequency": 0.62, "cubic_forces_at_classical_thermal_displacements_percent_of_harmonic": 14, "four_phonon_percent_of_heat_carrying_phonons_scattering": 4, "tunnelling_percent_of_conductivity": 0}, "measured": ["Measured on FeB (Pnma): thermal conductivity 12 W/(m K) (293 K)."], "ground_state": {"method": "r²SCAN", "program": "dft", "energy_above_hull_meV_per_atom": 0, "magnetic_order": "ferromagnetic"}, "notes_on_the_results": {"notes": ["Its phonons live so long that scattering by electrons, which is left out, may well dominate. So the conductivity may be several times too high, and fall too fast with temperature.", "The conductivity would be 4% higher without four-phonon scattering, and 4% lower in the relaxation-time approximation.", "Our own correction for the longest sound waves, which phono3py's mesh samples poorly, gives 5% of the conductivity.", "A separate calculation of its harmonic spectrum, by frozen waves, found no imaginary mode at its own wavevectors."]}, "run_times": {"this_property": ["Drawing of randomly displaced supercells: 1 s on 4 vCPUs (AMD EPYC).", "r²SCAN single point, 132 runs (spin-polarised): from 23 s (16 atoms, 135 k-points) to 6.5 min (32 atoms, 210 k-points) on 16 vCPUs, summing to 2.5 h.", "phono3py and FourPhonon, phonon Boltzmann transport with three-phonon scattering and randomly sampled four-phonon processes, after a fit of force constants to given forces (4 atoms, 4,046 three-phonon q-points): 6.6 min on 16 vCPUs (Intel Xeon).", "Together these used 42 vCPU-hours."]}}